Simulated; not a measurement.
{"material": "amorphous InLaO₃ on GaN", "family": "amorphous insulators on GaN and silicon carbide", "design": {"channel": "GaN", "host": "La", "guest": "In", "share": 0.5, "nitrogen": 0}, "what": "one cell of amorphous InLaO₃", "formula": "In20La20O60", "method": "Quenched from the melt with the learned potential PET-MAD, which also gave the vibrations, and relaxed with its cell in r²SCAN (our DFT code). The gap with vibrations is from one snapshot, so its difference from the gap at rest is noisy. A gap is at Γ. It passes over one filled level for every 20 anions, and up to as many empty ones that are spread over fewer than ten atoms. The optical permittivity is from r²SCAN in VASP.", "check_against_measurements": {"summary": "Barriers for holes were compared with 18 photoemission values from three groups, mostly of simple oxides on GaN. A change of insulator within one group's values was 0.63 eV off, against 1.03 eV for predicting no change, but among the metal oxides alone it was hardly better than predicting no change. Barriers for electrons failed the same check (1.6 eV off, no better than no change), and oxynitrides, the interface's own dipole and the other properties are unchecked.", "properties": {"barrier for holes": {"bar": "missed, with an error in a change of 0.63 eV, where 0.5 was allowed and predicting no change gives 1.03", "least_change_taken_as_resolved": "0.65 eV"}}, "failed": {"barrier for electrons": "an error in a change of 1.63 eV, against a bar of 0.50 and 1.60 for predicting no change"}}, "known_limit": "Against 12 measured cases on GaN and SiC, ten of this method's conduction edges were within about 0.8 eV, as often high as low. MgO's was about 3 eV too low, and that of an oxide of Al and Ti 1.5 eV too high. So a change in the barrier for electrons between insulators was no better than predicting none.", "caveats": ["By our own rule, a cell is partly crystallised if its cations' strongest Bragg peak is over half a perfect crystal's. Glassy ones have 0.15 to 0.4 of it, and some lie between.", "The hybrid's gaps of these glasses can miss those of real films by about 2 eV either way. Silica's is 9.9 eV against a measured 8.9 (Afanas'ev and Stesmans, 2000), and MgO's barriers on GaN are 2.3 eV for holes and 0.1 for electrons, against a measured 1.2 and 2.8 (Supardan and colleagues, 2019)."], "quench_ps": 13.8, "partly_crystallised": false, "density_g_cm3": 6.269, "optical_permittivity_zz": 4.144, "gap_ev": {"r2scan": 2.316, "hse06": 3.257, "dielectric_dependent_pbe0": 3.911, "dielectric_dependent_pbe0_with_vibrations": 3.684}, "cations": {"In": {"anions_around": 5.15, "median_bond_angstrom": 2.14}, "La": {"anions_around": 6.75, "median_bond_angstrom": 2.495}}, "largest_force_left_ev_angstrom": 0.04, "structure_from_learned_potential": {"lattice_angstrom": [[11.676, 0.0, 0.0], [0.0, 11.676, 0.0], [0.0, 0.0, 11.676]], "sites_fractional": [["O", 0.0425, 0.3965, 0.1863], ["In", 0.7649, 0.9865, 0.3239], ["In", 0.3791, 0.8091, 0.1016], ["In", 0.7138, 0.9929, 0.8147], ["O", 0.132, 0.7134, 0.9414], ["O", 0.6233, 0.9177, 0.4164], ["O", 0.6382, 0.1174, 0.9329], ["In", 0.9327, 0.4288, 0.3309], ["In", 0.5821, 0.7889, 0.2955], ["La", 0.5791, 0.6156, 0.8677], ["O", 0.9351, 0.2423, 0.967], ["O", 0.3711, 0.4394, 0.6139], ["In", 0.5407, 0.041, 0.0723], ["La", 0.2749, 0.3752, 0.7802], ["O", 0.8369, 0.7532, 0.4795], ["O", 0.2618, 0.9168, 0.1761], ["O", 0.9803, 0.8853, 0.7688], ["O", 0.2817, 0.2384, 0.5044], ["In", 0.7935, 0.1497, 0.0462], ["O", 0.9132, 0.5858, 0.2474], ["La", 0.9213, 0.7416, 0.9162], ["In", 0.965, 0.5584, 0.606], ["O", 0.092, 0.7634, 0.287], ["O", 0.9564, 0.6154, 0.7701], ["O", 0.9404, 0.9544, 0.3574], ["La", 0.01, 0.0711, 0.8448], ["O", 0.9322, 0.5525, 0.0061], ["La", 0.9591, 0.8845, 0.5615], ["O", 0.6674, 0.2501, 0.6338], ["In", 0.9755, 0.1424, 0.3696], ["O", 0.3292, 0.6841, 0.7404], ["O", 0.3632, 0.2352, 0.8893], ["La", 0.7599, 0.4991, 0.1033], ["O", 0.4147, 0.7512, 0.2736], ["O", 0.1257, 0.1358, 0.2691], ["O", 0.4304, 0.0586, 0.6508], ["O", 0.5869, 0.6066, 0.6621], ["In", 0.7457, 0.8477, 0.0789], ["O", 0.7013, 0.2964, 0.0944], ["O", 0.7597, 0.411, 0.2923], ["O", 0.8879, 0.3696, 0.7061], ["La", 0.2303, 0.071, 0.6085], ["La", 0.4213, 0.8784, 0.7818], ["O", 0.8566, 0.49, 0.4895], ["La", 0.3234, 0.1657, 0.3021], ["O", 0.1606, 0.893, 0.5726], ["In", 0.7868, 0.1278, 0.5861], ["O", 0.1751, 0.4701, 0.9222], ["O", 0.4716, 0.1864, 0.1506], ["In", 0.4763, 0.9868, 0.4924], ["O", 0.5557, 0.3903, 0.4171], ["O", 0.9129, 0.1353, 0.1886], ["La", 0.5173, 0.3296, 0.9959], ["O", 0.4225, 0.4827, 0.8867], ["O", 0.4103, 0.9727, 0.973], ["O", 0.9753, 0.1117, 0.5604], ["O", 0.3132, 0.995, 0.4219], ["O", 0.4582, 0.8147, 0.571], ["O", 0.2242, 0.9791, 0.8001], ["In", 0.0477, 0.2335, 0.1202], ["O", 0.6944, 0.0529, 0.1735], ["O", 0.8231, 0.966, 0.961], ["O", 0.7557, 0.8146, 0.2542], ["O", 0.5084, 0.149, 0.4101], ["O", 0.5575, 0.4937, 0.1142], ["In", 0.283, 0.087, 0.9327], ["La", 0.9908, 0.4319, 0.8712], ["La", 0.2231, 0.4252, 0.4627], ["La", 0.0753, 0.9455, 0.173], ["O", 0.3181, 0.3752, 0.2976], ["In", 0.7437, 0.3014, 0.7848], ["La", 0.6386, 0.2477, 0.283], ["O", 0.1063, 0.4399, 0.6425], ["In", 0.0157, 0.2841, 0.6156], ["O", 0.2929, 0.6232, 0.1211], ["In", 0.9144, 0.7478, 0.315], ["O", 0.3215, 0.6059, 0.4446], ["O", 0.067, 0.6926, 0.5567], ["In", 0.69, 0.5009, 0.4387], ["La", 0.0877, 0.6029, 0.1293], ["O", 0.8237, 0.1373, 0.7724], ["In", 0.4196, 0.6173, 0.5953], ["O", 0.6186, 0.8425, 0.7913], ["O", 0.4254, 0.7353, 0.945], ["O", 0.1271, 0.1001, 0.0185], ["O", 0.7869, 0.1474, 0.4066], ["O", 0.7573, 0.9595, 0.6316], ["O", 0.1204, 0.2122, 0.7462], ["La", 0.4288, 0.5377, 0.2637], ["O", 0.0228, 0.311, 0.4328], ["O", 0.5974, 0.6441, 0.4006], ["O", 0.5639, 0.8647, 0.1237], ["La", 0.144, 0.7563, 0.7337], ["La", 0.4825, 0.274, 0.5653], ["In", 0.2945, 0.6091, 0.9384], ["O", 0.9359, 0.8065, 0.1099], ["La", 0.2523, 0.7989, 0.4029], ["O", 0.7284, 0.6902, 0.9924], ["O", 0.6801, 0.4255, 0.8877], ["La", 0.6626, 0.7767, 0.5805]]}, "structure_after_r2scan": {"lattice_angstrom": [[12.046, -0.114, 0.125], [-0.114, 11.391, -0.038], [0.125, -0.038, 11.651]], "sites_fractional": [["O", 0.0453, 0.3987, 0.1896], ["In", 0.7676, 0.986, 0.3237], ["In", 0.3775, 0.8102, 0.1062], ["In", 0.7148, 0.9937, 0.8151], ["O", 0.1304, 0.7148, 0.9434], ["O", 0.6229, 0.9229, 0.4176], ["O", 0.6373, 0.1144, 0.9331], ["In", 0.929, 0.4293, 0.33], ["In", 0.58, 0.7921, 0.2953], ["La", 0.5788, 0.621, 0.8711], ["O", 0.9401, 0.2434, 0.9688], ["O", 0.3712, 0.4391, 0.6171], ["In", 0.5432, 0.0391, 0.0722], ["La", 0.28, 0.3711, 0.7853], ["O", 0.8325, 0.7525, 0.4778], ["O", 0.2623, 0.9211, 0.1838], ["O", 0.9853, 0.8852, 0.7685], ["O", 0.282, 0.2366, 0.5064], ["In", 0.7974, 0.1498, 0.0461], ["O", 0.9113, 0.5853, 0.2418], ["La", 0.9226, 0.7427, 0.9191], ["In", 0.9614, 0.5507, 0.606], ["O", 0.0887, 0.7583, 0.2832], ["O", 0.9618, 0.6169, 0.7699], ["O", 0.9377, 0.9515, 0.3547], ["La", 0.004, 0.0733, 0.8451], ["O", 0.9322, 0.5492, 0.0037], ["La", 0.9586, 0.8803, 0.5606], ["O", 0.6666, 0.2512, 0.6309], ["In", 0.9744, 0.1447, 0.3679], ["O", 0.3235, 0.6835, 0.7447], ["O", 0.3612, 0.2296, 0.8935], ["La", 0.7606, 0.4999, 0.0999], ["O", 0.416, 0.7551, 0.2773], ["O", 0.1248, 0.1372, 0.2687], ["O", 0.4319, 0.0655, 0.6499], ["O", 0.5801, 0.609, 0.6663], ["In", 0.7453, 0.852, 0.081], ["O", 0.7039, 0.2955, 0.0891], ["O", 0.761, 0.4101, 0.2899], ["O", 0.8926, 0.3744, 0.7009], ["La", 0.2359, 0.067, 0.6133], ["La", 0.4242, 0.8796, 0.7845], ["O", 0.8512, 0.4906, 0.4879], ["La", 0.3228, 0.1612, 0.3017], ["O", 0.1553, 0.8922, 0.5675], ["In", 0.7874, 0.1293, 0.585], ["O", 0.1772, 0.4685, 0.924], ["O", 0.4759, 0.1866, 0.1527], ["In", 0.4748, 0.9861, 0.4921], ["O", 0.5578, 0.393, 0.4133], ["O", 0.914, 0.1369, 0.1894], ["La", 0.5196, 0.3271, 0.9933], ["O", 0.4216, 0.4808, 0.8907], ["O", 0.4072, 0.9717, 0.9831], ["O", 0.9699, 0.1111, 0.5572], ["O", 0.3167, 0.9902, 0.4251], ["O", 0.4594, 0.8156, 0.5767], ["O", 0.2355, 0.9672, 0.8001], ["In", 0.0492, 0.2337, 0.1197], ["O", 0.6983, 0.0475, 0.1709], ["O", 0.8234, 0.9689, 0.9572], ["O", 0.7509, 0.8099, 0.2548], ["O", 0.5035, 0.1496, 0.4055], ["O", 0.5586, 0.4888, 0.1193], ["In", 0.28, 0.0779, 0.9383], ["La", 0.9989, 0.4314, 0.868], ["La", 0.2232, 0.4243, 0.467], ["La", 0.0787, 0.9438, 0.1736], ["O", 0.3197, 0.3743, 0.3004], ["In", 0.7449, 0.3111, 0.7766], ["La", 0.6373, 0.2465, 0.2809], ["O", 0.1081, 0.4401, 0.6472], ["In", 0.0196, 0.2808, 0.6158], ["O", 0.2913, 0.628, 0.1219], ["In", 0.9104, 0.7504, 0.3102], ["O", 0.3196, 0.6078, 0.4491], ["O", 0.0611, 0.6883, 0.5517], ["In", 0.6923, 0.5057, 0.4323], ["La", 0.0887, 0.6018, 0.126], ["O", 0.8227, 0.1445, 0.7716], ["In", 0.4186, 0.6205, 0.5982], ["O", 0.6165, 0.8421, 0.7911], ["O", 0.4267, 0.7364, 0.9464], ["O", 0.1242, 0.097, 0.0151], ["O", 0.7884, 0.1504, 0.4057], ["O", 0.7628, 0.956, 0.6345], ["O", 0.1197, 0.2075, 0.7443], ["La", 0.4297, 0.5369, 0.2651], ["O", 0.022, 0.3178, 0.4339], ["O", 0.5933, 0.6452, 0.4011], ["O", 0.5644, 0.8608, 0.1215], ["La", 0.1434, 0.753, 0.7308], ["La", 0.4847, 0.277, 0.5622], ["In", 0.2948, 0.6125, 0.9368], ["O", 0.932, 0.8142, 0.1123], ["La", 0.2459, 0.7964, 0.3971], ["O", 0.7323, 0.6917, 0.9901], ["O", 0.6755, 0.4293, 0.8846], ["La", 0.6604, 0.7785, 0.5788]]}, "run_times": ["r²SCAN and HSE06 on the channel's crystal in our DFT code (4 atoms): 11 s on 16 vCPUs (Intel Xeon).", "melt, quench and vibrations of the glass with PET-MAD, 6 runs (100 atoms): 862 to 1,964 s each on 4 vCPUs (AMD EPYC, Intel Xeon).", "r²SCAN relaxation of the glass in our DFT code, 6 runs (100 atoms): 172 to 938 s each on 16 vCPUs (AMD EPYC, Intel Xeon).", "levels of the glass in our DFT code, once with HSE06 and twice with dielectric-dependent PBE0, 6 runs (100 atoms): 306 to 519 s each on 16 vCPUs (AMD EPYC, Intel Xeon).", "melt and quench of the insulator on the channel with PET-MAD, 10 runs (282 atoms): 583 to 1,349 s each on 16 vCPUs (AMD EPYC, Intel Xeon).", "r²SCAN relaxation of the stack in our DFT code, 10 runs (372 atoms): 438 to 1,055 s each on 16 vCPUs (AMD EPYC, Intel Xeon)."]}